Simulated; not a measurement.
{"film": "Mo5Si3", "face": "Mo₅Si₃(110)", "precursor": "MoH2Cp2", "co_reactants": ["Si2H6"], "abbreviations": {"CpH": "cyclopentadiene, C5H6", "Cp": "cyclopentadienyl, C5H5"}, "about": "A calculated cycle of thermal atomic layer deposition (ALD), in growth on one face of the film itself, so it says nothing of nucleation on another material. Its values are calculated, and use a measurement only where they say so. The precursor and the process may never have been tried, and volatility wasn't calculated. * marks an adsorbed species, (g) a gas and (s) a solid. Formulas show which atoms are joined, and no multiple bonds.", "caveat": "In rev-vdW-DF2's tests of this slab with Cl, CO and an adatom, a finer k-mesh than the energies' moved an energy of adsorption by up to 0.01 eV (0.7%), a wider cell (where the site was the same) by 0.010 eV (0.5%), and more held layers by 0.11 eV (5.8%), where the percentages are of those energies' mean size.", "series": ["Thermal ALD on Mo₅Si₃(110) with Si2H6, in which the metal's precursor changes", "Thermal ALD on Mo₅Si₃(110) from MoH2Cp2, in which the co-reactant changes", "Thermal ALD from MoH2Cp2 and Si2H6, in which the film or its face changes"], "conditions": "MoH2Cp2 at 10 Pa for 2 s, then Si2H6 at 100 Pa for 10 s, each followed by 5 s in vacuum.", "method": {"slab": "The slab was cut from the crystal at rev-vdW-DF2's lattice (a = 9.661, c = 4.905 Å), and is 6.8 Å thick, with its lowest 39% of atoms held and Si outermost. In rev-vdW-DF2 it had the lowest surface energy of 18 endings of 3 low-index faces that aren't polar, each in its smallest cell, at chemical potentials midway between those of the film's equilibria with its two neighbouring solids.", "dft": "Plane-wave PAW DFT in our DFT code. Each adsorbed fragment and each step was calculated alone on a slab about 11 to 14 Å wide. Learned potentials proposed poses and paths, and rev-vdW-DF2 gave the structures and the adsorbates' harmonic vibrations. r²SCAN+rVV10, optB88-vdW and RPBE are single points on those. optB88-vdW is close kin to rev-vdW-DF2, so their agreement shows little. RPBE has no dispersion, and can leave a molecule unbound on those structures, which acts as a false barrier to its landing, so its kinetics means little for bulky precursors.", "network": "The steps were listed by rule: the loss of each ligand, the scissions of small fragments, chosen transfers of H and of ligands, and the ways to volatile products. A step outside that list may be faster. A metal complex or silane that any of our cycles doses is taken only in the pose in which it lands, even where a step makes it on the face. Some have a form that is lower by 0.2 to about 2 eV, so such a step can be far too slow. A larger ligand breaks down only by the one or two routes that a rough search with the learned potential PET-MAD found easiest, and takes H in one order. That choice matters: for one Ru precursor, adding other cycles' carbon fragments cut the growth 7 to 600 times, and the precursor's own deposition thousands of times.", "rates": "Harmonic transition-state theory, on the adsorbates' own modes less a saddle's lowest, with those under 50 cm⁻¹ raised to that, and ideal gases with their full entropy. There's no tunnelling, and equivalent paths count once. Diffusion and a molecule's landing in its adsorbed state are assumed to have no barrier. An atom joins or leaves a solid, with no barrier, as a bare adatom. On a flat face a lone one usually lies well above the solid, so the last ligand may leave more easily at a real step or island. A metal atom can also do so with one of the face's O, as at a kink, and in a further run with one halogen. Either can give etching, which may or may not be real. Where DFT's layers of a compound film's own elements, or of Al or Zn, gather into islands, atoms also pass straight between those and the solids, which can speed etching as well as growth, though a step's values are a lone adatom's. Other atoms first have to leave theirs.", "simulation": "Our own mean-field rate equations, with 15 sites a nm² and nothing fitted to measurements, ran from the clean face for up to 100 cycles. Residues can go on building up for thousands, so even a growth that isn't marked as still changing may later fall, or stop. By-products never return, one with a metal, Si or B but no C or H leaves no faster than its vapour pressure in that functional allows (where it isn't also a reactant, and the calculated solids and 100 Pa of O2 can make it up; RPBE's is often many powers of ten above the others', and can give false etching), and the face keeps its structure. In a cycle, residues stay on top and block the face, and a solid that their chemical potentials favour is only noted. The precursor was also run by itself, on the steps that all its cycles on this face share, and once more with its metal's carbides, nitrides, oxides and phosphides free to grow and one atomic layer of the film within reach. Any carbon of its own can also become graphite, with no barrier, in a third such run, and in no other. In those three its own O, and its N except on a nitride, are crowded as its other fragments are. No other solid has a surface of its own, so the model can miss the growth of an oxide that ends a real window. The cycles ended sooner only where they repeated exactly, or were very slow to integrate. Any others are marked as still changing if their deposit varied by over 5% plus 0.005 atoms a nm² in the last 30, unless they swing. A swing's mean can depend on the time steps. The metal and each calculated compound of the film's two elements can grow, with no barrier to nucleation or to mixing, though a bare metal atom reaches a compound only through its pure solid, and one atomic layer of the earlier film can react in each cycle, or in the whole of a reactant's run by itself. Many windows rest on that depth. Si or B that nothing takes up stays adsorbed, so its dose limits itself by assumption. Bare foreign adatoms that are under 1e-20 a site name no solid, unless the face also holds islands of them, or bare carbon chains.", "crowding": "A fragment's binding weakens as in DFT's layers of it, or of one with the same two or more atoms other than H, and steeply beyond the densest, which a small cell can make too sharp for a large ligand. Any other, and NH3, is raised by the layer's spreading pressure times its van der Waals footprint, and if it's volatile by at most its binding. Any attraction in DFT's layers is left out, unless single atoms gather into islands. A gas with a calculated vapour pressure counts as volatile above 1e-4 Pa, a sharp switch that can itself start or stop the growth. Only this cycle's own layers lend their curves, so another cycle on this face may crowd the same fragment differently. A molecule that may lie on top of the layer takes almost no room, so one that evaporates slowly can pile up past a layer. A metal complex's saddle is raised as its reactants are, and any other by the mean of its two sides. There are no hydrogen bonds between unlike species, so NH3 and H2O are hindered too much. In 5678 of our rev-vdW-DF2 calculations of a fragment or a saddle in a layer of another, made after this rule was chosen, the mean rise was 0.52 eV, and 0.80 eV by this rule, whose mean error was 0.50 eV (77% of the rises' mean size). 40% of those layers were of O, CO, Cl or F, and 75% on pure metals. A full layer can jam, since a step's products need their whole size in it, which can give a false lack of growth. Growth can be very sensitive to those sizes: making one residue 7% smaller cut one cycle's a hundredfold, and giving fragments that differ only in H their own sizes, in place of one, moved some onsets by over 200 K, in several functionals alike. The model also assumes that H crowds only H, that bare metal atoms crowd only each other, that a co-reactant's own O, N, halogen, Si, B, Al or Zn species crowd only each other (but for O beside a halide or oxide precursor), and that all the rest crowd each other. In DFT's layers those groups do crowd each other. The assumption stands in for a real layer's defects and for reactions on top of it, so the groups' amounts can add up to more than a real face holds. One further run has a single group. Where a layer was calculated in two cells, and its lone fragment binds more strongly in the wider one than in the narrower, that gain is left out, as is any smaller repulsion."}, "checks_against_measurements": ["This model missed our pass mark against published processes (70% of each outcome right, and temperatures within 50 K, better than guessing their median and 75% in order). So did an earlier version, whose cases guided its changes. It ran at its own doses, on flat faces, and is fitted to no case, but wasn't built blind to any. Growth counted, self-limited or not, at any temperature that the paper tried, unless one foreign solid stayed favoured. The figures are rev-vdW-DF2's. Its new cases are too few for a pass. Of 6 processes that grew the metal, it grew it in 3, but all of those are just old cases with one more dose. In 6 that grew an oxide or a nitride, it grew no metal, but nothing else either. For 7 precursors, its temperatures of decomposition were a mean 219 K from the published ones (42% of the absolute temperature; +162 K with its sign), or 120 K (23%; +40 K) if their carbon can become graphite, against 85 K for guessing their median. Many of the published ones are only upper bounds, and one is disputed. On the old cases, which are no test of the changes, it grew the metal in 19 of the 24 that did (RPBE in 4, and rev-vdW-DF2 in 2 if every adsorbate crowds every other), and wrongly in 3 of the 11 that didn't. It was off by 78 K (16%; +58 K) in 18 lowest reported temperatures of growth, against 47 K for guessing, and by 267 K (50%; +255 K) in 8 of decomposition, or 126 K (24%; +37 K) with graphite, against 86 K. Temperatures outside 50 to 650 °C count as those ends, and without graphite 9 of the 15 precursors didn't decompose below 650 °C. Most of the processes that grew the metal burn the ligands of Ru, Rh or Ir, and none confirms the model's growth from a chloride, or of a silicide or an aluminide.", "The model also missed our pass mark on published processes for Co, Cu, Ni, Pt, W and four nitrides, with no silicide or aluminide among them. They were listed beforehand, but the model was then changed after runs on closely related cycles, and a few weren't calculated. In rev-vdW-DF2 it grew the metal in 13 of 15 that did (7 if every adsorbate crowds every other, and 4 in RPBE), though two of those were only a Cu precursor's own decomposition. The count stayed at 13 until more of nitrogen's steps were added, which made it 14, but that came after these results had been seen, so the gain is no test. It grew the metal in just 2 of 12 more that had been set aside as poorer tests. It grew a conducting nitride in 2 of 10 that did, and only from 450 °C. Of 28 that gave an oxide, another nitride or nothing, it wrongly grew the conductor in 11 (4 with that crowding), and nothing in 14. With O₂ or O₃ as the only co-reactant, all 12 processes of Co, Cu, Ni and W really gave oxides, but it gave the metal in 7. It was off by a mean 122 K (23% of the absolute temperature; +89 K with its sign) in 11 lowest reported temperatures of growth, most of all on the nitrides, against 79 K for guessing their median. In 11 temperatures of decomposition, many only bounds and none on Cu or Ni, it was off by 264 K (51%; +264 K), or 135 K (26%; +84 K) with graphite, against 66 K. Those figures count as 650 °C the 2 that didn't grow below that, and the 7 that didn't decompose (1 with graphite).", "Against the tabulated enthalpies of 26 whole reactions of 12 precursors (halides, carbonyls and RuO₄), for each molecule of precursor, the mean absolute error was 1.57 eV (47% of the mean size) in rev-vdW-DF2, 1.59 (47%) in r²SCAN+rVV10, 1.94 (57%) in optB88-vdW and 1.76 (52%) in RPBE. Every one was too far uphill in every method, so the methods' spread doesn't show this error. VASP repeated three of them in all but RPBE, and was a further 0.05 to 0.36 eV uphill (2% to 13% of the error). In rev-vdW-DF2, 93 differences between them of over 0.3 eV (5.1 on average) were 15% off, and 95% had the right sign. So rev-vdW-DF2 missed our pass mark (0.5 eV and 15%). For 3 that burn two precursors' ligands, the mean absolute error was 5.53 eV (8.9% of the mean size) in rev-vdW-DF2, 4.46 (7.1%) in r²SCAN+rVV10, 5.67 (9.1%) in optB88-vdW and 4.88 (7.8%) in RPBE. So rev-vdW-DF2 missed our pass mark (the same).", "Against 15 barriers of small molecules on Ru, Rh, Ir and NiAl, derived from measurements (three are those of functionals that match molecular beams, one of them RPBE), the mean absolute error was 0.41 eV (46% of the mean size) in rev-vdW-DF2, 0.50 (55%) in r²SCAN+rVV10, 0.35 (39%) in optB88-vdW and 0.16 (18%) in RPBE. On average rev-vdW-DF2 put the 7 from the gas 0.56 eV (77%) too low, the 5 splittings on the surface 0.29 eV (31%) too low and the 3 recombinations 0.28 eV (22%) too high. In rev-vdW-DF2, 29 differences between them of over 0.2 eV (0.87 on average) were 58% off, and 86% had the right sign. So rev-vdW-DF2 missed our pass mark (0.2 eV and 25%, with differences under 50% off and 85% right in sign). RPBE met it. Trends between faces are barely tested. No measured case had a halogen, a precursor or a large ligand, or was on Mo or a silicide.", "Against 9 binding energies of H, O and small molecules on Ru, Rh and Ir, derived from measurements, the mean absolute error was 0.33 eV (29% of the mean size) in rev-vdW-DF2, 0.49 (43%) in r²SCAN+rVV10, 0.33 (29%) in optB88-vdW and 0.29 (25%) in RPBE. In rev-vdW-DF2, all of them were too strong. RPBE's error is mostly that of NH₃ and two alkanes, which it binds too weakly or not at all. In rev-vdW-DF2, 7 differences between them of over 0.2 eV (0.61 on average) were 25% off, and 100% had the right sign. So rev-vdW-DF2 missed our pass mark (0.2 eV and 25%, with differences under 50% off and 85% right in sign). Trends between faces are barely tested. No measured case had a halogen, a precursor or a large ligand, or was on Mo or a compound."], "this_network": {"fragments": 63, "steps": {"with a saddle": 86, "with no saddle on their lowest proposed path": 1, "with an estimated top": 3, "dropped, since a fragment of theirs falls apart by itself": 1}, "layers": 12}, "how_steps_are_given": "Each functional's list is the reaction energy and the barrier (electronic, in eV), and log10 of the rate constant per second at 200, 300 and 400 °C. All are for the bare face, and count from reactants that lie apart, so crowding changes them. A rate is the constant times each reactant's coverage, and a landing's is for one site at its dose's pressure. The bonds and the prefactor are rev-vdW-DF2's, and the prefactor goes with the electronic barrier at 300 °C. The lists of fastest steps rank only scissions, chosen transfers and desorption, and not additions or most other reverse steps, which may be faster.", "cycle": {"simulation": "rev-vdW-DF2's at 400 °C", "outcome": "no growth of Mo5Si3, with solid SiC favoured", "route": "A closed route for one unit of film, which doesn't run at any useful rate. It's pieced together from the commonest steps in any of that simulation's cycles, with a preference for taking up a co-reactant and for ordinary by-products.", "net": {"reaction": "5 MoH2Cp2(g) + 3/2 Si2H6(g) → Mo5Si3(s) + 10 CpH(g) + 9/2 H2(g)", "electronic energy, and free energy at 200, 300 and 400 °C with each gas at 1 bar, in eV": {"rev-vdW-DF2": [-2.77, -8.24, -9.42, -10.56], "r²SCAN+rVV10": [-2.27, -7.73, -8.91, -10.06], "optB88-vdW": [-2.36, -7.82, -9.0, -10.15], "RPBE": [-3.85, -9.32, -10.49, -11.64]}, "agreement": "The functionals agree on the sign at 300 °C, where they differ by up to 1.58 eV, or 17% of its mean size.", "by_other_methods": {"about": "Enthalpy at 298 K, partly from measurement. The gases and the solid's free atoms are in each method, in Gaussians, with rev-vdW-DF2's vibrations. The atoms condense by their elements' measured enthalpies of sublimation (CRC Handbook, 2000), and a compound forms from its elements in rev-vdW-DF2. It has no spin–orbit coupling, whose lowering of a heavy atom would put deposition further downhill. No rate or simulation uses it. Against the tabulated enthalpies of 12 reductions of gaseous halides and oxides by H₂, the mean absolute error was 0.46 eV (20% of the mean size) in ωB97M-V, 0.55 (23%) in ωB97M(2) and 0.35 (15%) in CCSD(T). So ωB97M-V missed our pass mark (0.5 eV and 15%). On the 26 reactions by which the slabs' methods were checked, the mean absolute error was 0.72 eV (21% of the mean size) in ωB97M-V, 0.85 (25%) in ωB97M(2) and 0.32 (9.4%) in CCSD(T). On the 3 that burn ligands, the mean absolute error was 1.68 eV (2.7% of the mean size) in ωB97M-V, 1.68 (2.7%) in ωB97M(2) and 0.32 (2.1%) in CCSD(T) (on the 1 that gave a value). No scored case had Rh or Ir.", "enthalpy_at_25_°C_eV": {"CCSD(T)": -4.43, "ωB97M-V": -5.72, "ωB97M(2)": -2.53}}}, "doses": [{"dose": "MoH2Cp2", "sum": "5 MoH2Cp2(g) + 3 Si* → Mo5Si3(s) + 10 CpH(g)", "steps": [{"step": "MoH2Cp2(g) → MoH2Cp2*", "times": "5", "rev-vdW-DF2": [-1.57, 0.0, 3.7, 3.7, 3.7], "r²SCAN+rVV10": [-1.71, 0.0, 3.7, 3.7, 3.7], "optB88-vdW": [-1.64, 0.0, 3.7, 3.7, 3.7], "RPBE": [0.1, 0.1, -2.8, -2.5, -2.2]}, {"step": "MoH2Cp2* → MoH2(Cp)* + (Cp)*", "times": "5", "note": "Its top is the highest of several saddles.", "rev-vdW-DF2": [-1.49, 0.31, 10.8, 11.2, 11.6], "r²SCAN+rVV10": [-1.53, 0.36, 10.2, 10.8, 11.2], "optB88-vdW": [-1.34, 0.3, 10.9, 11.3, 11.6], "RPBE": [-1.46, 0.28, 11.1, 11.5, 11.8], "bonds_at_the_saddle": "Mo–C 2.66 Å", "log10_prefactor": 14.0}, {"step": "MoH2(Cp)* → MoH(Cp)* + H*", "times": "5", "rev-vdW-DF2": [-0.32, 0.03, 13.0, 13.1, 13.1], "r²SCAN+rVV10": [-0.36, 0.03, 13.0, 13.1, 13.1], "optB88-vdW": [-0.34, 0.04, 13.0, 13.0, 13.0], "RPBE": [-0.33, 0.04, 13.0, 13.0, 13.0], "bonds_at_the_saddle": "Mo–H 2.08 Å", "log10_prefactor": 13.4}, {"step": "MoH(Cp)* → Mo(Cp)* + H*", "times": "5", "rev-vdW-DF2": [-0.08, 0.07, 12.6, 12.7, 12.8], "r²SCAN+rVV10": [-0.11, 0.06, 12.7, 12.8, 12.8], "optB88-vdW": [-0.09, 0.08, 12.5, 12.7, 12.7], "RPBE": [-0.11, 0.08, 12.5, 12.7, 12.7], "bonds_at_the_saddle": "Mo–H 2.15 Å", "log10_prefactor": 13.4}, {"step": "Mo(Cp)* → Mo(cyclo[CCHCHCHCH])* + H*", "times": "5", "rev-vdW-DF2": [0.58, 1.45, -1.6, 0.8, 2.5], "r²SCAN+rVV10": [0.58, 1.54, -2.6, 0.0, 1.8], "optB88-vdW": [0.66, 1.56, -2.8, -0.2, 1.7], "RPBE": [0.93, 1.68, -4.1, -1.2, 0.8], "bonds_at_the_saddle": "C–H 1.54 Å", "log10_prefactor": 13.5}, {"step": "Mo(cyclo[CCHCHCHCH])* → Mo* + cyclo[CCHCHCHCH]*", "times": "5", "note": "Its top is the highest of several saddles.", "rev-vdW-DF2": [1.7, 2.64, -15.1, -10.2, -6.8], "r²SCAN+rVV10": [1.7, 2.92, -18.1, -12.7, -8.9], "optB88-vdW": [1.6, 2.5, -13.6, -9.0, -5.7], "RPBE": [1.47, 2.74, -16.2, -11.1, -7.6], "bonds_at_the_saddle": "Mo–C 4.39 Å", "log10_prefactor": 13.0}, {"step": "cyclo[CCHCHCHCH]* + H* → (Cp)*", "times": "5", "rev-vdW-DF2": [0.32, 1.02, 2.4, 4.2, 5.6], "r²SCAN+rVV10": [0.43, 1.2, 0.5, 2.7, 4.2], "optB88-vdW": [0.31, 1.09, 1.7, 3.7, 5.1], "RPBE": [0.31, 1.26, -0.1, 2.1, 3.8], "bonds_at_the_saddle": "C–H 1.70 Å", "log10_prefactor": 13.3}, {"step": "(Cp)* + H* → CpH*", "times": "10", "rev-vdW-DF2": [-0.34, 0.63, 6.4, 7.6, 8.4], "r²SCAN+rVV10": [-0.39, 0.64, 6.2, 7.5, 8.3], "optB88-vdW": [-0.31, 0.66, 6.1, 7.3, 8.2], "RPBE": [-0.29, 0.59, 6.9, 8.0, 8.7], "bonds_at_the_saddle": "C–H 1.57 Å", "log10_prefactor": 13.1}, {"step": "CpH* → CpH(g)", "times": "10", "rev-vdW-DF2": [1.69, 1.69, 1.2, 4.2, 6.3], "r²SCAN+rVV10": [1.85, 1.85, -0.6, 2.7, 5.0], "optB88-vdW": [1.62, 1.62, 1.9, 4.8, 6.8], "RPBE": [0.48, 0.48, 13.0, 13.1, 13.1], "log10_prefactor": 19.0}, {"step": "Mo* → Mo(s)", "times": "5", "reaction_energy_eV": {"rev-vdW-DF2": -1.62, "r²SCAN+rVV10": -1.6, "optB88-vdW": -1.6, "RPBE": -1.41}}, {"step": "3 Mo(s) + Si* → Mo3Si(s)", "times": "5/3", "reaction_energy_eV": {"rev-vdW-DF2": -1.43, "r²SCAN+rVV10": -1.61, "optB88-vdW": -1.33, "RPBE": -1.43}}, {"step": "5/4 Mo3Si(s) + Si* → 3/4 Mo5Si3(s)", "times": "4/3", "reaction_energy_eV": {"rev-vdW-DF2": -0.93, "r²SCAN+rVV10": -1.01, "optB88-vdW": -0.9, "RPBE": -0.94}}]}, {"dose": "Si2H6", "sum": "3/2 Si2H6(g) → 9/2 H2(g) + 3 Si*", "steps": [{"step": "Si2H6(g) → SiH3SiH2* + H*", "times": "3/2", "note": "No minimum was found for Si2H6*, whose pieces stand for it.", "rev-vdW-DF2": [-2.02, 0.0, 5.0, 5.0, 4.9], "r²SCAN+rVV10": [-2.23, 0.0, 5.0, 5.0, 4.9], "optB88-vdW": [-1.83, 0.0, 5.0, 5.0, 4.9], "RPBE": [-1.02, 0.0, 5.0, 5.0, 4.9]}, {"step": "SiH3SiH2* → SiH2* + SiH3*", "times": "3/2", "rev-vdW-DF2": [-0.72, 0.34, 9.3, 9.9, 10.3], "r²SCAN+rVV10": [-0.66, 0.38, 8.9, 9.5, 10.0], "optB88-vdW": [-0.79, 0.44, 8.2, 9.0, 9.5], "RPBE": [-0.7, 0.49, 7.6, 8.5, 9.1], "bonds_at_the_saddle": "Si–Si 3.86 Å", "log10_prefactor": 12.8}, {"step": "SiH3* → SiH2* + H*", "times": "3/2", "rev-vdW-DF2": [0.0, 0.61, 6.9, 7.9, 8.7], "r²SCAN+rVV10": [0.0, 0.59, 7.1, 8.1, 8.8], "optB88-vdW": [0.0, 0.64, 6.5, 7.6, 8.4], "RPBE": [0.01, 0.56, 7.4, 8.3, 9.0], "bonds_at_the_saddle": "Si–H 1.83 Å", "log10_prefactor": 13.3}, {"step": "SiH2* → SiH* + H*", "times": "3", "rev-vdW-DF2": [-0.3, 0.32, 9.5, 10.0, 10.4], "r²SCAN+rVV10": [-0.38, 0.19, 10.9, 11.2, 11.4], "optB88-vdW": [-0.24, 0.39, 8.8, 9.4, 9.9], "RPBE": [-0.25, 0.24, 10.3, 10.7, 10.9], "bonds_at_the_saddle": "Si–H 1.88 Å", "log10_prefactor": 12.8}, {"step": "SiH* → Si* + H*", "times": "3", "rev-vdW-DF2": [0.0, 0.35, 9.8, 10.4, 10.8], "r²SCAN+rVV10": [0.0, 0.4, 9.2, 9.9, 10.4], "optB88-vdW": [0.08, 0.36, 9.7, 10.3, 10.7], "RPBE": [-0.04, 0.26, 10.7, 11.2, 11.5], "bonds_at_the_saddle": "Si–H 2.01 Å", "log10_prefactor": 13.5}, {"step": "2 H* → H2*", "times": "9/2", "note": "Its top is the highest of several saddles.", "rev-vdW-DF2": [1.01, 1.18, 2.1, 4.3, 6.0], "r²SCAN+rVV10": [1.17, 1.29, 0.9, 3.4, 5.2], "optB88-vdW": [0.96, 1.14, 2.5, 4.7, 6.3], "RPBE": [0.86, 1.11, 2.8, 5.0, 6.5], "bonds_at_the_saddle": "H–H 0.76 Å", "log10_prefactor": 14.8}, {"step": "H2* → H2(g)", "times": "9/2", "rev-vdW-DF2": [0.06, 0.06, 11.4, 11.4, 11.3], "r²SCAN+rVV10": [0.05, 0.05, 11.5, 11.4, 11.4], "optB88-vdW": [0.07, 0.07, 11.3, 11.2, 11.2], "RPBE": [-0.01, 0.0, 12.2, 12.0, 11.8], "log10_prefactor": 11.9}]}]}, "competing_reactions": {"fastest_steps_of_each_reactant_and_ligand": {"MoH2Cp2*": [{"step": "MoH2Cp2* → MoHCp2* + H*", "rev-vdW-DF2": [-0.84, 0.23, 11.7, 12.1, 12.4], "r²SCAN+rVV10": [-0.91, 0.25, 11.6, 12.0, 12.3], "optB88-vdW": [-0.7, 0.22, 11.9, 12.2, 12.5], "RPBE": [-0.79, 0.0, 13.0, 13.1, 13.1], "bonds_at_the_saddle": "Mo–H 2.42 Å", "log10_prefactor": 14.2}, {"step": "MoH2Cp2* → MoH2(Cp)* + (Cp)*", "values": "as above"}, {"step": "MoH2Cp2* → MoH2(cyclo[CCHCHCHCH])(Cp)* + H*", "rev-vdW-DF2": [-0.93, 0.76, 5.7, 6.9, 7.7], "r²SCAN+rVV10": [-0.9, 0.82, 5.1, 6.4, 7.3], "optB88-vdW": [-0.79, 0.89, 4.3, 5.8, 6.8], "RPBE": [-0.53, 0.91, 4.1, 5.6, 6.6], "bonds_at_the_saddle": "C–H 1.30 Å", "log10_prefactor": 13.6}, {"step": "MoH2Cp2* → MoH2Cp2(g)", "rev-vdW-DF2": [1.57, 1.57, 1.7, 4.5, 6.4], "r²SCAN+rVV10": [1.71, 1.71, 0.3, 3.3, 5.4], "optB88-vdW": [1.64, 1.64, 0.9, 3.9, 5.9], "RPBE": [-0.1, 0.0, 13.0, 13.1, 13.1], "log10_prefactor": 18.3}], "(Cp)*": [{"step": "(Cp)* → cyclo[CCHCHCHCH]* + H*", "rev-vdW-DF2": [-0.32, 0.71, 7.0, 8.1, 8.9], "r²SCAN+rVV10": [-0.43, 0.77, 6.3, 7.5, 8.4], "optB88-vdW": [-0.31, 0.78, 6.2, 7.4, 8.3], "RPBE": [-0.31, 0.96, 4.3, 5.9, 7.0], "bonds_at_the_saddle": "C–H 1.70 Å", "log10_prefactor": 14.3}, {"step": "(Cp)* → CHCHCHCHCH*", "rev-vdW-DF2": [-0.35, 0.64, 6.7, 7.8, 8.6], "r²SCAN+rVV10": [-0.34, 0.67, 6.4, 7.5, 8.4], "optB88-vdW": [-0.31, 0.67, 6.4, 7.5, 8.4], "RPBE": [0.0, 0.82, 4.8, 6.2, 7.3], "bonds_at_the_saddle": "C–C 2.09 Å", "log10_prefactor": 13.4}]}, "the_precursor_alone": {"about": "One dose and purge of the precursor on the clean face at 400 °C, in rev-vdW-DF2's simulation.", "gases_given_off_less_taken_up_per_nm2": {"H2(g)": 5.2, "MoH2Cp2(g)": -1.8, "CpH(g)": 0.014, "C2H2(g)": 0.0096}, "left_on_each_nm2": {"CCHCHCC*": 1.8, "Mo(cyclo[CCHCHCHCH])*": 1.3, "Mo(Cp)*": 0.58}, "one_of_its_routes": "MoH2Cp2(g) → Mo(Cp)* + CCHCHCC* + 5/2 H2(g)", "steps": [{"step": "MoH2Cp2(g) → MoH2Cp2*", "values": "as above"}, {"step": "MoH2Cp2* → MoHCp2* + H*", "values": "as above"}, {"step": "MoHCp2* → MoH(Cp)* + (Cp)*", "rev-vdW-DF2": [-0.97, 0.49, 7.7, 8.6, 9.3], "r²SCAN+rVV10": [-0.98, 0.54, 7.1, 8.2, 8.9], "optB88-vdW": [-0.98, 0.44, 8.2, 9.0, 9.6], "RPBE": [-1.0, 0.55, 7.0, 8.1, 8.8], "bonds_at_the_saddle": "Mo–C 2.89 Å", "log10_prefactor": 12.9}, {"step": "MoH(Cp)* → Mo(Cp)* + H*", "values": "as above"}, {"step": "(Cp)* → cyclo[CCHCHCHCH]* + H*", "values": "as above"}, {"step": "cyclo[CCHCHCHCH]* → CHCHCHCHC*", "rev-vdW-DF2": [0.01, 1.0, 2.8, 4.5, 5.8], "r²SCAN+rVV10": [0.04, 1.14, 1.3, 3.3, 4.7], "optB88-vdW": [0.02, 1.06, 2.1, 4.0, 5.3], "RPBE": [0.14, 1.17, 1.0, 3.0, 4.5], "bonds_at_the_saddle": "C–C 1.85 Å", "log10_prefactor": 13.3}, {"step": "CHCHCHCHC* → CCHCHCHC* + H*", "rev-vdW-DF2": [-0.33, 0.7, 7.5, 8.7, 9.5], "r²SCAN+rVV10": [-0.46, 0.73, 7.2, 8.4, 9.3], "optB88-vdW": [-0.25, 0.69, 7.6, 8.7, 9.5], "RPBE": [-0.17, 0.51, 9.5, 10.3, 10.9], "bonds_at_the_saddle": "C–H 1.66 Å", "log10_prefactor": 14.8}, {"step": "CCHCHCHC* → CCHCHCC* + H*", "rev-vdW-DF2": [0.53, 1.5, -0.5, 2.1, 3.9], "r²SCAN+rVV10": [0.65, 1.65, -2.1, 0.8, 2.8], "optB88-vdW": [0.47, 1.49, -0.4, 2.2, 4.0], "RPBE": [0.55, 1.44, 0.1, 2.6, 4.3], "bonds_at_the_saddle": "C–H 1.83 Å", "log10_prefactor": 15.2}, {"step": "2 H* → H2*", "times": "5/2", "values": "as above"}, {"step": "H2* → H2(g)", "times": "5/2", "values": "as above"}]}, "by_thermodynamics": {"about": "Each reactant's most favourable overall reaction by itself or with the film, whatever its rate, among the calculated solids and this network's gases, by rev-vdW-DF2's free energy at 300 °C.", "MoH2Cp2": {"reaction": "18/7 Mo5Si3(s) + MoH2Cp2(g) → 27/7 MoSi2(s) + 10 MoC(s) + 6 H2(g)", "electronic energy, and free energy at 200, 300 and 400 °C with each gas at 1 bar, in eV": {"rev-vdW-DF2": [-3.49, -6.98, -7.43, -7.9], "r²SCAN+rVV10": [-2.57, -6.07, -6.51, -6.99], "optB88-vdW": [-3.09, -6.59, -7.04, -7.51], "RPBE": [0.17, -3.33, -3.78, -4.25]}, "agreement": "The functionals agree on the sign at 300 °C, where they differ by up to 3.65 eV, or 59% of its mean size."}, "Si2H6": {"reaction": "2/7 Mo5Si3(s) + Si2H6(g) → 10/7 MoSi2(s) + 3 H2(g)", "electronic energy, and free energy at 200, 300 and 400 °C with each gas at 1 bar, in eV": {"rev-vdW-DF2": [-1.66, -2.59, -2.76, -2.93], "r²SCAN+rVV10": [-1.66, -2.59, -2.76, -2.93], "optB88-vdW": [-1.24, -2.17, -2.34, -2.52], "RPBE": [-1.24, -2.17, -2.34, -2.51]}, "agreement": "The functionals agree on the sign at 300 °C, where they differ by up to 0.42 eV, or 16% of its mean size."}}, "decomposition_in_the_gas": {"method": "Single points in Gaussian bases in our DFT code, on PBE0-D3(BJ) structures, for the single steps that a search with the learned potential OrbMol-v2 found likeliest. Saddles have transition-state theory's rates, and bonds that break without one a ceiling, from rejoining at every collision. The rates are for 10 Pa of the vapour in 100 Pa of N2, and are forward ones alone, so less is lost where the products rejoin. Surfaces, chains and routes of several steps aren't counted, and can be far faster. Against 5 measured rates of silanes' and aluminium alkyls' eliminations at high pressure, the rates were off by a mean factor of 18.1 in ωB97M-V, 19.8 in PBE0-D3(BJ) and 86.0 in r²SCAN-D4. As free-energy barriers, in ωB97M-V, 8 differences between them of over 0.2 eV (0.68 on average) were 29% off, and 100% had the right sign. So ωB97M-V missed our pass mark (tenfold, with differences under 50% off and 85% right in sign). No transition metal's rate was checked, nor the slowing at low pressure. These rates aren't in the simulation.", "MoH2Cp2": {"fastest_at_400_°C": "MoH2Cp2 → MoCp2 + H2", "doubts": ["Some of these results are doubtful; see the notes after them."], "log10 of a ceiling on the calculated channels' forward rate per second at 200, 300 and 400 °C": {"ωB97M-V": [-1.3, 1.6, 3.7], "PBE0-D3(BJ)": [-1.9, 1.2, 3.3], "r²SCAN-D4": [-2.4, 0.8, 3.0], "ωB97M(2)": [-4.0, -0.6, 1.8]}, "notes_on_the_results": {"doubts": ["The fastest channel, MoH2Cp2 → MoCp2 + H2, needs a change of spin, so its real rate may be lower by many powers of ten.", "CCSD(T)'s barrier of MoH2Cp2 → MoCp2 + H2 isn't given, as its restricted orbitals can't hold opposed spins."]}}, "Si2H6": {"fastest_at_400_°C": "Si2H6 → SiH4 + SiH2", "doubts": ["Some of these results are doubtful; see the notes after them."], "log10 of the calculated channels' forward rate per second at 200, 300 and 400 °C": {"ωB97M-V": [-7.6, -3.8, -1.2], "PBE0-D3(BJ)": [-9.8, -5.4, -2.5], "r²SCAN-D4": [-9.9, -5.5, -2.6], "ωB97M(2)": [-8.0, -4.1, -1.5], "CCSD(T)": [-8.0, -4.1, -1.5]}, "notes_on_the_results": {"doubts": ["This molecule is one of the check's. At 327 °C and high pressure, ωB97M-V's rate for single molecules is 25 times too fast."]}}}}, "simulated_growth": {"about": "Simulated every 25 °C. Growth is the metal's atoms a nm² in the last cycle, and counts from 0.15. It's unlimited, as in chemical vapour deposition, if it's over 30 or if a dose of the precursor by itself still deposits over a quarter as much after 200 to 1,900 s of it, on the shared steps, which lack any traps or routes that this cycle's add. That deposit may then still be changing, by tenfold or more. What one reactant deposits otherwise is named at about that share, and etching is a net loss of the metal. Such rates assume an endless supply of gas. Self-limited growth needn't be saturated, since the cycle may clear the residues that stop a reactant by itself. A window is where growth is self-limited, the metal's share of the deposit is within 9 at.% of the film's, the precursor doesn't go on depositing with its residues, and no foreign solid is named. One is named only if it's favoured at the end of every dose (in unlimited growth, of the precursor's), among the elements and the incomplete set of compounds, nearly all binary, that were calculated. The face also has to hold over one atom a nm² of each of its foreign elements, even if only in whole ligands, so a solid may be favoured within a window too. Of several, the one that gains most for each of its atoms is named, though another may be more stable. All four functionals put every checked deposition from a halide, a carbonyl or RuO4 too far uphill, by about half of its enthalpy's mean size, so a lack of growth, or etching, may be false even where they agree.", "doubt": "The precursor's carbon has no sink in the model's main runs, so any that stays shuts the face, and limits the growth by assumption. A lack of deposition by the precursor alone, or a window's upper end, is therefore no sign that it's stable. In the other limit, if its carbon can also become graphite with no barrier, which may be too easy, the precursor alone first goes on depositing at 625 °C in rev-vdW-DF2. Only bare C atoms and chains become graphite, so any other fragments can jam the face, and delay that by over 100 K.", "rev-vdW-DF2": {"outcomes": {"50 to 75 °C": "no growth of Mo5Si3", "100 to 550 °C": "no growth of Mo5Si3, with solid SiC favoured", "575 to 650 °C": "no growth of Mo5Si3, with solid C favoured"}, "°C": [100, 150, 200, 250, 300, 350, 400], "Mo in a cycle": [0, 0, 0, 0, 0, 0, 0], "Si in a cycle": [0, 0, 0, 0, 0, 0, 0], "Mo from the precursor alone, with no sink for its carbon": [0, 0, 0, 0, 0, 0, 0], "Mo from the precursor alone, if its residues can form solids, and its carbon graphite, with no barrier": [0, 0, 0, 0, 0, 0, 0], "still_changing_in_the_last_cycle": "550 to 575 °C", "C left in broken ligands by its first dose": [7.5, 8.4, 8.8, 9.3, 10, 12, 15], "at_400_°C_where_the_cycles_give_no_growth": {"left_on_each_nm2": {"Si*": 18, "Mo(cyclo[CCHCHCHCH])*": 2.0, "CCC*": 1.7, "CCHCHCC*": 0.85}, "most_limiting_step": "Mo(cyclo[CCHCHCHCH])* → Mo* + cyclo[CCHCHCHCH]*, in the dose and purge of Si2H6. Its barrier on the bare face is 2.64 eV. Made ten times faster both ways, it raises the growth a few cycles later from 7.6e-06 to 7.6e-05, the most of 20 tried that pile up no residue. Over the last 20 of 200 more cycles the mean growth is 7.7e-05 with that haste, and 7.8e-06 without. It makes a bare adatom, which real growth may not need."}}, "r²SCAN+rVV10": {"outcomes": {"50 to 100 °C": "no growth of Mo5Si3", "125 to 625 °C": "no growth of Mo5Si3, with solid SiC favoured", "650 °C": "no growth of Mo5Si3, with solid C favoured"}, "°C": [100, 150, 200, 250, 300, 350, 400], "Mo in a cycle": [0, 0, 0, 0, 0, 0, 0], "Si in a cycle": [0, 0, 0, 0, 0, 0, 0], "Mo from the precursor alone, with no sink for its carbon": [0, 0, 0, 0, 0, 0, 0], "Mo from the precursor alone, if its residues can form solids, and its carbon graphite, with no barrier": [0, 0, 0, 0, 0, 0, 0], "still_changing_in_the_last_cycle": "650 °C", "C left in broken ligands by its first dose": [6.4, 7.6, 8.1, 8.4, 9.1, 10, 12], "at_400_°C_where_the_cycles_give_no_growth": {"left_on_each_nm2": {"Si*": 18, "Mo(cyclo[CCHCHCHCH])*": 2.1, "CCHCHCC*": 2.0, "CCC*": 0.23}, "most_limiting_step": "Mo(cyclo[CCHCHCHCH])* → Mo* + cyclo[CCHCHCHCH]*, in the dose and purge of Si2H6. Its barrier on the bare face is 2.92 eV. Made ten times faster both ways, it raises the growth a few cycles later from 6e-08 to 6e-07, the most of 30 tried that pile up no residue. Over the last 20 of 200 more cycles the mean growth is 6.1e-07 with that haste, and 6.1e-08 without. It makes a bare adatom, which real growth may not need."}}, "optB88-vdW": {"outcomes": {"50 °C": "no growth of Mo5Si3", "75 to 525 °C": "no growth of Mo5Si3, with solid SiC favoured", "550 to 650 °C": "no growth of Mo5Si3, with solid C favoured"}, "°C": [100, 150, 200, 250, 300, 350, 400], "Mo in a cycle": [0, 0, 0, 0, 0, 0, 0], "Si in a cycle": [0, 0, 0, 0, 0, 0, 0], "Mo from the precursor alone, with no sink for its carbon": [0, 0, 0, 0, 0, 0, 0], "Mo from the precursor alone, if its residues can form solids, and its carbon graphite, with no barrier": [0, 0, 0, 0, 0, 0, 0], "still_changing_in_the_last_cycle": "500 to 525 °C", "C left in broken ligands by its first dose": [6.2, 7.6, 8.2, 8.7, 9.7, 10, 13], "at_400_°C_where_the_cycles_give_no_growth": {"left_on_each_nm2": {"Si*": 15, "Mo(cyclo[CCHCHCHCH])*": 1.7, "CCHCHCC*": 1.5, "CCC*": 0.77}, "most_limiting_step": "Mo(cyclo[CCHCHCHCH])* → Mo* + cyclo[CCHCHCHCH]*, in the dose and purge of Si2H6. Its barrier on the bare face is 2.50 eV. Made ten times faster both ways, it raises the growth a few cycles later from 6.6e-05 to 0.00066, the most of 26 tried that pile up no residue. Over the last 20 of 200 more cycles the mean growth is 0.00064 with that haste, and 6.8e-05 without. It makes a bare adatom, which real growth may not need."}}, "RPBE": {"outcomes": {"50 to 200 °C": "no growth of Mo5Si3, with solid SiC favoured", "225 to 575 °C": "no growth of Mo5Si3, with solid C favoured", "600 °C": "no growth of Mo5Si3, with solid SiC favoured", "625 to 650 °C": "no growth of Mo5Si3, with solid C favoured"}, "°C": [100, 150, 200, 250, 300, 350, 400], "Mo in a cycle": [0, 0, 0, 0, 0, 0, 0], "Si in a cycle": [0, 0, 0, 0, 0, 0, 0], "Mo from the precursor alone, with no sink for its carbon": [0, 0, 0, 0, 0, 0, 0], "Mo from the precursor alone, if its residues can form solids, and its carbon graphite, with no barrier": [0, 0, 0, 0, 0, 0, 0], "still_changing_in_the_last_cycle": "600 °C", "C left in broken ligands by its first dose": [0.032, 0.061, 0.1, 0.17, 0.26, 0.36, 0.49], "at_400_°C_where_the_cycles_give_no_growth": {"left_on_each_nm2": {"Si*": 14, "CCC*": 2.3, "Mo(Cp)*": 1.3, "Mo(cyclo[CCHCHCHCH])*": 0.12}, "most_limiting_step": "The face is still slowly filling with C, of which the doses remove less than they bring."}}, "rev-vdW-DF2, if every adsorbate crowds every other": {"50 to 125 °C": "no growth of Mo5Si3", "150 to 325 °C": "no growth of Mo5Si3, with solid SiC favoured", "350 to 650 °C": "no growth of Mo5Si3, with solid C favoured"}}, "one_simulated_cycle": {"about": "Cycle 100 of rev-vdW-DF2's simulation at 400 °C, on each nm². Only the largest amounts are given.", "doses": [{"dose": "MoH2Cp2", "gases_given_off_less_taken_up": {}, "left_after_its_purge": {"Si*": 18, "Mo(cyclo[CCHCHCHCH])*": 2.0, "CCC*": 1.7, "CCHCHCC*": 0.85, "Mo(Cp)*": 0.07}, "change_in_solids": {}}, {"dose": "Si2H6", "gases_given_off_less_taken_up": {}, "left_after_its_purge": {"Si*": 18, "Mo(cyclo[CCHCHCHCH])*": 2.0, "CCC*": 1.7, "CCHCHCC*": 0.85, "Mo(Cp)*": 0.068}, "change_in_solids": {}}]}, "simulated_window_up_to_400_°C": {"rev-vdW-DF2": "none", "r²SCAN+rVV10": "none", "optB88-vdW": "none", "RPBE": "none", "agreement": "No functional has one.", "rev-vdW-DF2, if every adsorbate crowds every other": "none"}}